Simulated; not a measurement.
{"material": "amorphous Al₀.₆Ba₀.₄O₁.₃ on Si", "family": "amorphous insulators on silicon, germanium and other cubic channels", "design": {"channel": "Si", "host": "Al", "guest": "Ba", "share": 0.4, "nitrogen": 0}, "what": "one periodic stack of amorphous Al₀.₆Ba₀.₄O₁.₃ and Si(001), with two interfaces", "formula": "Al30Ba20O81Si88", "method": "A stack is periodic, with two abrupt interfaces on Si(001), and has no native oxide, interlayer, hydrogen or fixed charge. The insulator has just enough extra anions to take the electrons of the faces' cut bonds. The insulator was melted and quenched between the faces by the learned potential PET-MAD, with every mass set to 25 u, under restraints that keep the channel whole, its back bonds free of anions, the anions apart and the film unpolarised. Then r²SCAN relaxed it for up to about eight steps at one k-point, with the channel's inner planes held, and lined up the two sides by the potentials at their atoms. The insulator's edges are medians over 6 cells of the glass alone, which PET-MAD quenched and r²SCAN relaxed. They are from PBE0 with 1/ε∞ of exact exchange, in one snapshot of PET-MAD's zero-point and 300 K vibrations. The channel's edges are HSE06's at r²SCAN's lattice, with the valence edge raised as spin–orbit coupling raises r²SCAN's. The code is our DFT code, but for the channel's lattice and spin–orbit shift and the glass's ε∞, which are VASP's.", "check_against_measurements": {"summary": "This method failed its check, against internal photoemission from one group on 12 channels and photoemission from seven groups on silicon. Between channels, a change in the insulator's conduction edge over the channel's valence edge was 0.68 eV off (root mean square), where 0.5 was allowed and predicting no change gives 0.70. A change of insulator was 0.69 eV off for electrons, against 0.64, and 0.87 for holes, against 0.92. Without silica, both were about twice as far off as predicting no change. Against internal photoemission, the conduction edges of insulators other than silica lay 0.5 eV too low on silicon, on average, and 0.5 eV too high on germanium. Barriers for holes were 0.7 eV too high on average, and Al₂O₃'s and HfO₂'s on silicon 0.9 to 2.3 eV too high. Nine of the alloy channels weren't compared, SiGe among them. The channel's gap, which the barrier for electrons subtracts, is unchecked, as are the density, the permittivity and the bonds.", "properties": {}}, "caveats": ["The potential feels no long-range field, and it sets where the ions near the interface end up, and so the interface's dipole. Melting eight pairs again in r²SCAN moved their mean barriers by up to 0.7 eV, and the standard errors leave that out.", "A stack has a gap if r²SCAN gives it over 0.3 eV at its one k-point. The others are averaged in, and the mean is unsound if they are the majority.", "By our own rule, a cell is partly crystallised if its cations' strongest Bragg peak is over half a perfect crystal's. Glassy ones have 0.15 to 0.4 of it, and some lie between.", "The hybrid's gaps of these glasses can miss those of real films by about 2 eV either way. Silica's is 9.9 eV against a measured 8.9 (Afanas'ev and Stesmans, 2000)."], "why_null": "On silicon, melts by this potential put the conduction edges of Al₂O₃, AlN and ZrO₂ 0.9 to 1.7 eV below those from internal photoemission, so such melts' barriers are left null where the cations are mostly Al or mostly Zr.", "against_photoemission": "This very pair wasn't compared. In the check's Al₂O₃ on Si, the insulator's conduction edge over the channel's valence edge is 1.37 eV below the median of 4 series of measurements (whose values span 0.6 eV), and the barrier for holes is 1.87 eV above the median of 6 series of measurements (whose values span 1.0 eV). This design may miss by another amount.", "this_stack": {"electron_barrier_ev": null, "hole_barrier_ev": null, "r2scan_gap_at_one_k_point_ev": 1.204}, "mean_of_all_stacks": {"electron_barrier_ev": null, "hole_barrier_ev": null, "percent_with_a_gap": 100.0}, "partly_crystallised": false, "strongest_bragg_peak_of_the_cations": 0.187, "mean_atom_of_the_channel_faces": {"bonds_to_insulator_anions": 2.0, "bonds_to_insulator_cations": 0.0, "bonds_along_the_face": 0.0, "share_with_under_four_bonds": 0.0}, "largest_force_left_ev_angstrom": 0.084, "quench_ps": 13.8, "structure_from_learned_potential": {"lattice_angstrom": [[10.88, 0.0, 0.0], [0.0, 10.88, 0.0], [0.0, 0.0, 32.694]], "sites_fractional": [["Si", 0.9829, 0.9488, 0.4276], ["Si", 0.2863, 0.25, 0.4133], ["Si", 0.9793, 0.4809, 0.4101], ["Si", 0.2702, 0.7529, 0.4176], ["Si", 0.4673, 0.975, 0.4169], ["Si", 0.7767, 0.2647, 0.4153], ["Si", 0.477, 0.4758, 0.4166], ["Si", 0.7621, 0.7552, 0.4168], ["Si", 0.1308, 0.3654, 0.3749], ["Si", 0.3807, 0.1143, 0.3699], ["Si", 0.1227, 0.8627, 0.3786], ["Si", 0.3764, 0.6186, 0.3744], ["Si", 0.6261, 0.3707, 0.3764], ["Si", 0.8855, 0.1108, 0.3803], ["Si", 0.6211, 0.8708, 0.3775], ["Si", 0.8711, 0.6247, 0.3722], ["Si", 0.0, 0.2422, 0.3345], ["Si", 0.2414, 0.994, 0.3335], ["Si", 1.0, 0.7489, 0.3328], ["Si", 0.2478, 0.4978, 0.3329], ["Si", 0.5036, 0.2488, 0.3322], ["Si", 0.7494, 0.9983, 0.3358], ["Si", 0.5005, 0.7478, 0.3335], ["Si", 0.7451, 0.4975, 0.3327], ["Si", 0.125, 0.125, 0.2912], ["Si", 0.375, 0.375, 0.2912], ["Si", 0.125, 0.625, 0.2912], ["Si", 0.375, 0.875, 0.2912], ["Si", 0.625, 0.125, 0.2912], ["Si", 0.875, 0.375, 0.2912], ["Si", 0.625, 0.625, 0.2912], ["Si", 0.875, 0.875, 0.2912], ["Si", 0.0, 0.0, 0.2496], ["Si", 0.25, 0.25, 0.2496], ["Si", 0.0, 0.5, 0.2496], ["Si", 0.25, 0.75, 0.2496], ["Si", 0.5, 0.0, 0.2496], ["Si", 0.75, 0.25, 0.2496], ["Si", 0.5, 0.5, 0.2496], ["Si", 0.75, 0.75, 0.2496], ["Si", 0.125, 0.375, 0.208], ["Si", 0.375, 0.125, 0.208], ["Si", 0.125, 0.875, 0.208], ["Si", 0.375, 0.625, 0.208], ["Si", 0.625, 0.375, 0.208], ["Si", 0.875, 0.125, 0.208], ["Si", 0.625, 0.875, 0.208], ["Si", 0.875, 0.625, 0.208], ["Si", 0.0, 0.25, 0.1664], ["Si", 0.25, 0.0, 0.1664], ["Si", 0.0, 0.75, 0.1664], ["Si", 0.25, 0.5, 0.1664], ["Si", 0.5, 0.25, 0.1664], ["Si", 0.75, 0.0, 0.1664], ["Si", 0.5, 0.75, 0.1664], ["Si", 0.75, 0.5, 0.1664], ["Si", 0.125, 0.125, 0.1248], ["Si", 0.375, 0.375, 0.1248], ["Si", 0.125, 0.625, 0.1248], ["Si", 0.375, 0.875, 0.1248], ["Si", 0.625, 0.125, 0.1248], ["Si", 0.875, 0.375, 0.1248], ["Si", 0.625, 0.625, 0.1248], ["Si", 0.875, 0.875, 0.1248], ["Si", 0.0022, 0.0017, 0.0808], ["Si", 0.2445, 0.2571, 0.0842], ["Si", 0.9964, 0.5033, 0.0821], ["Si", 0.2471, 0.756, 0.0813], ["Si", 0.4952, 0.0049, 0.0847], ["Si", 0.7467, 0.2568, 0.0816], ["Si", 0.5, 0.5028, 0.0824], ["Si", 0.7546, 0.7459, 0.0854], ["Si", 0.1246, 0.3849, 0.0408], ["Si", 0.3725, 0.1351, 0.0443], ["Si", 0.1349, 0.8835, 0.035], ["Si", 0.3789, 0.6351, 0.0418], ["Si", 0.6242, 0.3827, 0.0373], ["Si", 0.8731, 0.1341, 0.0408], ["Si", 0.6279, 0.8768, 0.0499], ["Si", 0.8755, 0.6292, 0.039], ["Si", 0.0167, 0.2421, 0.9997], ["Si", 0.2429, 0.044, 0.996], ["Si", 0.9749, 0.7832, 0.9985], ["Si", 0.2726, 0.496, 0.001], ["Si", 0.4675, 0.2765, 0.0009], ["Si", 0.7573, 0.9818, 0.0065], ["Si", 0.5224, 0.7539, 0.0047], ["Si", 0.7217, 0.5385, 0.9965], ["Ba", 0.0029, 0.5297, 0.9242], ["Ba", 0.8686, 0.5134, 0.5663], ["O", 0.3548, 0.4337, 0.5792], ["O", 0.7611, 0.3193, 0.6103], ["O", 0.101, 0.9272, 0.5609], ["O", 0.362, 0.8693, 0.4295], ["Al", 0.8797, 0.8151, 0.9082], ["O", 0.0321, 0.9572, 0.4754], ["O", 0.6813, 0.337, 0.6919], ["O", 0.8734, 0.8903, 0.0002], ["Al", 0.8144, 0.3179, 0.6622], ["O", 0.5377, 0.4969, 0.7419], ["O", 0.6013, 0.6568, 0.5363], ["O", 0.5101, 0.5268, 0.4618], ["O", 0.7167, 0.7816, 0.9194], ["O", 0.1964, 0.9344, 0.8799], ["O", 0.2271, 0.696, 0.461], ["Ba", 0.731, 0.2257, 0.9305], ["O", 0.7895, 0.3699, 0.7689], ["Al", 0.389, 0.2144, 0.7491], ["O", 0.491, 0.8416, 0.9672], ["O", 0.0478, 0.9172, 0.8053], ["O", 0.2522, 0.1769, 0.4542], ["Ba", 0.4368, 0.3315, 0.5132], ["Al", 0.896, 0.479, 0.7839], ["O", 0.5396, 0.9188, 0.769], ["O", 0.343, 0.1061, 0.7895], ["Al", 0.097, 0.9146, 0.7521], ["O", 0.177, 0.5009, 0.6852], ["Al", 0.4766, 0.4245, 0.8726], ["O", 0.1643, 0.7717, 0.6337], ["Al", 0.8361, 0.6017, 0.8445], ["O", 0.2988, 0.3518, 0.7554], ["O", 0.2697, 0.6812, 0.8799], ["Al", 0.4083, 0.4734, 0.7726], ["Ba", 0.269, 0.6706, 0.5746], ["O", 0.9324, 0.4706, 0.8384], ["O", 0.7066, 0.6929, 0.4569], ["O", 0.5016, 0.216, 0.9572], ["O", 0.2057, 0.2363, 0.5457], ["Al", 0.2078, 0.3873, 0.5647], ["O", 0.9271, 0.7032, 0.8723], ["Ba", 0.1197, 0.6803, 0.8109], ["O", 0.694, 0.5928, 0.8664], ["O", 0.5063, 0.672, 0.622], ["O", 0.9267, 0.4347, 0.6631], ["Al", 0.6344, 0.5894, 0.4902], ["O", 0.6152, 0.644, 0.9853], ["Al", 0.3831, 0.9482, 0.7742], ["Al", 0.2743, 0.0526, 0.8406], ["Al", 0.0298, 0.1185, 0.6811], ["O", 0.7408, 0.2187, 0.4612], ["O", 0.9192, 0.8408, 0.6175], ["Al", 0.6732, 0.193, 0.5903], ["O", 0.8579, 0.8641, 0.4331], ["O", 0.4532, 0.4838, 0.8231], ["Ba", 0.3425, 0.0588, 0.6345], ["O", 0.6635, 0.831, 0.5998], ["Al", 0.0723, 0.8879, 0.6139], ["O", 0.3158, 0.0468, 0.9526], ["Al", 0.1211, 0.6051, 0.4886], ["Al", 0.0528, 0.9731, 0.8561], ["Al", 0.3307, 0.5669, 0.9119], ["Al", 0.1898, 0.47, 0.7373], ["Ba", 0.0206, 0.2211, 0.7801], ["O", 0.3632, 0.1363, 0.8757], ["O", 0.9754, 0.7521, 0.9496], ["Al", 0.325, 0.8329, 0.8767], ["O", 0.5435, 0.255, 0.7622], ["Ba", 0.9908, 0.1729, 0.5866], ["O", 0.5724, 0.0386, 0.9027], ["Al", 0.5431, 0.7521, 0.5734], ["Ba", 0.9554, 0.6728, 0.6724], ["Ba", 0.5787, 0.1345, 0.8296], ["Ba", 0.2909, 0.9844, 0.5065], ["Al", 0.0027, 0.8615, 0.5227], ["O", 0.1744, 0.4857, 0.5208], ["O", 0.497, 0.5586, 0.9103], ["O", 0.0951, 0.4166, 0.6021], ["O", 0.3443, 0.8989, 0.8253], ["Ba", 0.0642, 0.2855, 0.4806], ["O", 0.83, 0.629, 0.7907], ["O", 0.2885, 0.5825, 0.7604], ["O", 0.4972, 0.0365, 0.4601], ["O", 0.7135, 0.4575, 0.5047], ["Ba", 0.6184, 0.0814, 0.6916], ["O", 0.2579, 0.8938, 0.7461], ["Al", 0.8022, 0.9043, 0.5883], ["O", 0.9698, 0.3026, 0.9571], ["O", 0.894, 0.3021, 0.53], ["Ba", 0.7882, 0.8264, 0.7505], ["O", 0.4811, 0.8223, 0.8891], ["O", 0.0449, 0.7069, 0.5205], ["O", 0.0891, 0.0224, 0.6426], ["O", 0.7554, 0.5151, 0.9476], ["O", 0.6407, 0.2216, 0.5373], ["O", 0.1203, 0.1231, 0.8435], ["O", 0.4905, 0.893, 0.6663], ["O", 0.1254, 0.1403, 0.9868], ["Ba", 0.5355, 0.7076, 0.8208], ["Ba", 0.6907, 0.9966, 0.4987], ["Al", 0.6515, 0.6198, 0.9174], ["O", 0.3189, 0.4182, 0.891], ["Al", 0.5898, 0.8923, 0.9261], ["O", 0.7694, 0.0621, 0.5888], ["O", 0.0289, 0.5287, 0.4536], ["O", 0.1184, 0.2512, 0.6738], ["O", 0.3794, 0.3632, 0.4281], ["O", 0.3965, 0.1499, 0.7018], ["Al", 0.4405, 0.1059, 0.9222], ["Al", 0.085, 0.3976, 0.6561], ["Al", 0.6449, 0.3727, 0.743], ["O", 0.7187, 0.7607, 0.684], ["O", 0.0452, 0.4637, 0.7618], ["O", 0.8507, 0.879, 0.5373], ["O", 0.8806, 0.3724, 0.4239], ["O", 0.6952, 0.003, 0.9631], ["O", 0.5848, 0.311, 0.8777], ["O", 0.8775, 0.1711, 0.6734], ["Al", 0.5995, 0.7865, 0.6495], ["O", 0.9244, 0.9565, 0.8875], ["O", 0.0234, 0.7814, 0.7357], ["Ba", 0.3208, 0.733, 0.6918], ["O", 0.5407, 0.1844, 0.6198], ["Al", 0.7498, 0.3039, 0.508], ["O", 0.4223, 0.8447, 0.5558], ["Ba", 0.1792, 0.2415, 0.9108], ["Ba", 0.4963, 0.4145, 0.6432], ["O", 0.2343, 0.5566, 0.9568], ["O", 0.3635, 0.3804, 0.9894], ["O", 0.0406, 0.0512, 0.7302]]}, "structure_after_r2scan": {"lattice_angstrom": [[10.88, 0.0, 0.0], [0.0, 10.88, 0.0], [0.0, 0.0, 32.694]], "sites_fractional": [["Si", 0.981, 0.9502, 0.4262], ["Si", 0.2833, 0.2536, 0.4112], ["Si", 0.9791, 0.4832, 0.4092], ["Si", 0.2717, 0.7523, 0.4181], ["Si", 0.4663, 0.9763, 0.4177], ["Si", 0.7734, 0.2702, 0.4141], ["Si", 0.4796, 0.4762, 0.4143], ["Si", 0.76, 0.7561, 0.4164], ["Si", 0.1288, 0.3682, 0.374], ["Si", 0.3795, 0.1139, 0.37], ["Si", 0.1228, 0.8619, 0.379], ["Si", 0.378, 0.6215, 0.374], ["Si", 0.6257, 0.3713, 0.3742], ["Si", 0.8833, 0.1128, 0.3807], ["Si", 0.6199, 0.8721, 0.3777], ["Si", 0.8703, 0.6267, 0.372], ["Si", 0.9991, 0.2428, 0.3342], ["Si", 0.2415, 0.9931, 0.3333], ["Si", 0.0002, 0.7494, 0.3325], ["Si", 0.249, 0.4991, 0.3327], ["Si", 0.502, 0.2473, 0.3316], ["Si", 0.749, 0.9982, 0.3357], ["Si", 0.501, 0.7497, 0.333], ["Si", 0.7463, 0.4985, 0.3319], ["Si", 0.125, 0.125, 0.2912], ["Si", 0.375, 0.375, 0.2912], ["Si", 0.125, 0.625, 0.2912], ["Si", 0.375, 0.875, 0.2912], ["Si", 0.625, 0.125, 0.2912], ["Si", 0.875, 0.375, 0.2912], ["Si", 0.625, 0.625, 0.2912], ["Si", 0.875, 0.875, 0.2912], ["Si", 0.0, 0.0, 0.2496], ["Si", 0.25, 0.25, 0.2496], ["Si", 0.0, 0.5, 0.2496], ["Si", 0.25, 0.75, 0.2496], ["Si", 0.5, 0.0, 0.2496], ["Si", 0.75, 0.25, 0.2496], ["Si", 0.5, 0.5, 0.2496], ["Si", 0.75, 0.75, 0.2496], ["Si", 0.125, 0.375, 0.208], ["Si", 0.375, 0.125, 0.208], ["Si", 0.125, 0.875, 0.208], ["Si", 0.375, 0.625, 0.208], ["Si", 0.625, 0.375, 0.208], ["Si", 0.875, 0.125, 0.208], ["Si", 0.625, 0.875, 0.208], ["Si", 0.875, 0.625, 0.208], ["Si", 0.0, 0.25, 0.1664], ["Si", 0.25, 0.0, 0.1664], ["Si", 0.0, 0.75, 0.1664], ["Si", 0.25, 0.5, 0.1664], ["Si", 0.5, 0.25, 0.1664], ["Si", 0.75, 0.0, 0.1664], ["Si", 0.5, 0.75, 0.1664], ["Si", 0.75, 0.5, 0.1664], ["Si", 0.125, 0.125, 0.1248], ["Si", 0.375, 0.375, 0.1248], ["Si", 0.125, 0.625, 0.1248], ["Si", 0.375, 0.875, 0.1248], ["Si", 0.625, 0.125, 0.1248], ["Si", 0.875, 0.375, 0.1248], ["Si", 0.625, 0.625, 0.1248], ["Si", 0.875, 0.875, 0.1248], ["Si", 0.0019, 0.0008, 0.0806], ["Si", 0.245, 0.256, 0.084], ["Si", 0.9964, 0.5028, 0.082], ["Si", 0.247, 0.7553, 0.0815], ["Si", 0.4961, 0.0036, 0.0847], ["Si", 0.7468, 0.2559, 0.0819], ["Si", 0.4996, 0.5022, 0.0824], ["Si", 0.7541, 0.7461, 0.0854], ["Si", 0.1225, 0.3822, 0.0403], ["Si", 0.3719, 0.1317, 0.0441], ["Si", 0.1339, 0.8811, 0.0346], ["Si", 0.3765, 0.633, 0.0418], ["Si", 0.6227, 0.3796, 0.0375], ["Si", 0.8705, 0.1318, 0.0409], ["Si", 0.6269, 0.8746, 0.0493], ["Si", 0.8736, 0.6279, 0.0387], ["Si", 0.0144, 0.2382, 0.9997], ["Si", 0.2407, 0.0422, 0.996], ["Si", 0.9726, 0.7815, 0.9982], ["Si", 0.2716, 0.4922, 0.001], ["Si", 0.4659, 0.2733, 0.0008], ["Si", 0.7566, 0.9792, 0.0058], ["Si", 0.5208, 0.75, 0.0047], ["Si", 0.7191, 0.535, 0.9968], ["Ba", 0.0013, 0.5232, 0.926], ["Ba", 0.8864, 0.5023, 0.5673], ["O", 0.3551, 0.4265, 0.5761], ["O", 0.7527, 0.3175, 0.6073], ["O", 0.0973, 0.931, 0.5592], ["O", 0.3612, 0.8702, 0.4305], ["Al", 0.8767, 0.8053, 0.9074], ["O", 0.0297, 0.9594, 0.4744], ["O", 0.6824, 0.3258, 0.6898], ["O", 0.8767, 0.894, 0.9981], ["Al", 0.8123, 0.3109, 0.6583], ["O", 0.5394, 0.4873, 0.7407], ["O", 0.5664, 0.6737, 0.531], ["O", 0.5163, 0.5192, 0.46], ["O", 0.7131, 0.7749, 0.9187], ["O", 0.1922, 0.926, 0.8789], ["O", 0.2316, 0.6881, 0.4609], ["Ba", 0.7267, 0.2218, 0.9301], ["O", 0.7903, 0.358, 0.7666], ["Al", 0.3882, 0.2038, 0.7468], ["O", 0.4878, 0.8372, 0.9672], ["O", 0.045, 0.9069, 0.8038], ["O", 0.253, 0.1839, 0.4533], ["Ba", 0.4294, 0.323, 0.5074], ["Al", 0.8968, 0.4629, 0.7843], ["O", 0.5344, 0.9091, 0.7685], ["O", 0.3371, 0.0993, 0.7881], ["Al", 0.0877, 0.9001, 0.7505], ["O", 0.172, 0.4983, 0.6839], ["Al", 0.4732, 0.416, 0.8717], ["O", 0.1663, 0.7729, 0.6309], ["Al", 0.834, 0.5866, 0.8449], ["O", 0.3002, 0.3435, 0.753], ["O", 0.2687, 0.6728, 0.8784], ["Al", 0.4093, 0.4652, 0.771], ["Ba", 0.275, 0.666, 0.5718], ["O", 0.9295, 0.4547, 0.839], ["O", 0.7052, 0.6946, 0.4568], ["O", 0.4988, 0.212, 0.957], ["O", 0.207, 0.2269, 0.5422], ["Al", 0.2084, 0.3745, 0.5641], ["O", 0.9242, 0.6893, 0.8728], ["Ba", 0.114, 0.6686, 0.81], ["O", 0.6912, 0.583, 0.8665], ["O", 0.5046, 0.6673, 0.6196], ["O", 0.9229, 0.4299, 0.6587], ["Al", 0.6286, 0.5952, 0.4905], ["O", 0.6123, 0.6399, 0.9848], ["Al", 0.377, 0.9401, 0.7728], ["Al", 0.271, 0.0438, 0.8403], ["Al", 0.027, 0.1114, 0.6795], ["O", 0.73, 0.2338, 0.4603], ["O", 0.9198, 0.8571, 0.6179], ["Al", 0.6683, 0.1889, 0.5871], ["O", 0.8572, 0.8645, 0.4324], ["O", 0.4503, 0.4746, 0.822], ["Ba", 0.3551, 0.032, 0.6299], ["O", 0.6666, 0.8236, 0.5992], ["Al", 0.0755, 0.8928, 0.6126], ["O", 0.3116, 0.0437, 0.9521], ["Al", 0.1213, 0.6011, 0.4884], ["Al", 0.0491, 0.9638, 0.8544], ["Al", 0.3285, 0.5597, 0.9112], ["Al", 0.1896, 0.4634, 0.7357], ["Ba", 0.0573, 0.2115, 0.7737], ["O", 0.3591, 0.1296, 0.875], ["O", 0.9729, 0.7468, 0.9495], ["Al", 0.3209, 0.8256, 0.8762], ["O", 0.5435, 0.2434, 0.7591], ["Ba", 0.9861, 0.1611, 0.5826], ["O", 0.5686, 0.0337, 0.9023], ["Al", 0.5363, 0.7616, 0.5732], ["Ba", 0.9589, 0.6697, 0.6695], ["Ba", 0.5736, 0.1244, 0.8284], ["Ba", 0.2882, 0.9933, 0.5072], ["Al", 0.0026, 0.8596, 0.5212], ["O", 0.1623, 0.4794, 0.5224], ["O", 0.4944, 0.5512, 0.9094], ["O", 0.1008, 0.3861, 0.6041], ["O", 0.3417, 0.8932, 0.8247], ["Ba", 0.0591, 0.2824, 0.4783], ["O", 0.8321, 0.6141, 0.7912], ["O", 0.2899, 0.5746, 0.7586], ["O", 0.497, 0.0383, 0.4611], ["O", 0.7142, 0.4713, 0.5096], ["Ba", 0.6163, 0.0755, 0.6924], ["O", 0.2505, 0.8836, 0.7454], ["Al", 0.8011, 0.9017, 0.5857], ["O", 0.9664, 0.2957, 0.9567], ["O", 0.8892, 0.2987, 0.5279], ["Ba", 0.7755, 0.8036, 0.7494], ["O", 0.4766, 0.8175, 0.8892], ["O", 0.0521, 0.7074, 0.5202], ["O", 0.1024, 0.0304, 0.6399], ["O", 0.7523, 0.5088, 0.948], ["O", 0.6319, 0.2282, 0.5354], ["O", 0.1177, 0.1136, 0.8424], ["O", 0.5012, 0.8777, 0.668], ["O", 0.1232, 0.1371, 0.9864], ["Ba", 0.5304, 0.6999, 0.8227], ["Ba", 0.7, 0.0054, 0.4956], ["Al", 0.6486, 0.6129, 0.9175], ["O", 0.3161, 0.4107, 0.8905], ["Al", 0.587, 0.8878, 0.9262], ["O", 0.7616, 0.0578, 0.5801], ["O", 0.0287, 0.5276, 0.4532], ["O", 0.1039, 0.2526, 0.6875], ["O", 0.3776, 0.367, 0.4247], ["O", 0.3925, 0.1277, 0.7014], ["Al", 0.4371, 0.1023, 0.9218], ["Al", 0.0807, 0.386, 0.6584], ["Al", 0.6461, 0.3631, 0.7409], ["O", 0.7245, 0.7318, 0.6812], ["O", 0.0481, 0.4552, 0.7624], ["O", 0.8497, 0.8689, 0.5354], ["O", 0.8789, 0.3762, 0.4227], ["O", 0.6926, 0.9979, 0.9625], ["O", 0.58, 0.3011, 0.8765], ["O", 0.8797, 0.1633, 0.6637], ["Al", 0.6052, 0.7711, 0.6486], ["O", 0.92, 0.945, 0.8852], ["O", 0.018, 0.7641, 0.7352], ["Ba", 0.3213, 0.7255, 0.6909], ["O", 0.5414, 0.1727, 0.6187], ["Al", 0.7424, 0.3146, 0.508], ["O", 0.4138, 0.8631, 0.5634], ["Ba", 0.1729, 0.2347, 0.9093], ["Ba", 0.5067, 0.4096, 0.6371], ["O", 0.2341, 0.5528, 0.9566], ["O", 0.3635, 0.3781, 0.9888], ["O", 0.024, 0.0304, 0.7263]]}, "definitions": "The barrier for holes is the channel's valence edge less the insulator's, and that for electrons is the insulator's conduction edge less the channel's. By our own rule, the glass's valence edge passes over one filled level for every 20 anions, which in oxides usually puts it 0.2 to 0.7 eV under the highest, and with nitrogen can put it further. Its conduction edge passes over up to as many empty levels that are spread over fewer than ten atoms.", "run_times": ["r²SCAN and HSE06 on the channel's crystal in our DFT code (8 atoms): 26 s on 16 vCPUs (Intel Xeon).", "melt, quench and vibrations of the glass with PET-MAD, 6 runs (108 atoms): 1,023 to 2,710 s each on 4 vCPUs (AMD EPYC, Intel Xeon).", "r²SCAN relaxation of the glass in our DFT code, 6 runs (108 atoms): 114 to 522 s each on 16 vCPUs (AMD EPYC, Intel Xeon).", "levels of the glass in our DFT code, once with HSE06 and twice with dielectric-dependent PBE0, 6 runs (108 atoms): 257 to 480 s each on 16 vCPUs (Intel Xeon).", "melt and quench of the insulator on the channel with PET-MAD, 10 runs (219 atoms): 889 to 1,910 s each on 16 vCPUs (AMD EPYC, Intel Xeon).", "r²SCAN relaxation of the stack in our DFT code, 10 runs (219 atoms): 110 to 265 s each on 16 vCPUs (AMD EPYC, Intel Xeon)."]}